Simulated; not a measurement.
{"series": "MoO2Cl2* + Si* → MoO2Cl* + SiCl* on Mo(321)", "what_changes": "the layer that covers the face", "about": "These values are gathered from the members' own records, and the series may have further members that aren't given here. A pair of members is compared in the methods that have both. The methods disagree on it if two put it in opposite orders, each by more than any stated margin, and it's otherwise too close to tell if one is within that margin. Signs are counted likewise. A percentage is null where the mean size is within the margin. Agreement between methods doesn't show that they're right.", "quantities": [{"quantity": "the top above the reactants, in eV", "methods_and_checks": ["Plane-wave PAW DFT. rev-vdW-DF2 made the structures and vibrations, from starts that learned potentials proposed, and r²SCAN+rVV10, optB88-vdW and RPBE are single points on those structures. optB88-vdW is close kin to rev-vdW-DF2, so their agreement shows little. RPBE has no dispersion, so it binds large fragments too weakly, to the slab and to each other. A star marks what is adsorbed. Energies are electronic, with no zero-point energy unless they say so. PET-MAD ran with D3 dispersion. A covered cell keeps its whole layer, and no barrier to getting through that is counted. Against 15 barriers of small molecules on Ru, Rh, Ir and NiAl, derived from measurements (three are those of functionals that match molecular beams, one of them RPBE), the mean absolute error was 0.41 eV (46% of the mean size) in rev-vdW-DF2, 0.50 (55%) in r²SCAN+rVV10, 0.35 (39%) in optB88-vdW and 0.16 (18%) in RPBE. On average rev-vdW-DF2 put the 7 from the gas 0.56 eV (77%) too low, the 5 splittings on the surface 0.29 eV (31%) too low and the 3 recombinations 0.28 eV (22%) too high. In rev-vdW-DF2, 29 differences between them of over 0.2 eV (0.87 on average) were 58% off, and 86% had the right sign. So rev-vdW-DF2 missed our pass mark (0.2 eV and 25%, with differences under 50% off and 85% right in sign). RPBE met it. Trends between faces are barely tested. No measured case had a halogen, a precursor or a large ligand, or was on Mo or a silicide. That check is of clean faces. Among spectators only two values were checked, water's binding among O on Ru and CO's barrier to burning among O on Rh (with 0.44 of a layer, against the measured 0.5), and the mean absolute error was 0.18 eV (20% of the mean size) in rev-vdW-DF2, 0.33 (37%) in r²SCAN+rVV10, 0.18 (21%) in optB88-vdW and 0.27 (30%) in RPBE. These are too few for a pass."], "members": [{"member": "none", "rev-vdW-DF2": 1.14, "r²SCAN+rVV10": 1.17, "optB88-vdW": 1.15, "RPBE": 0.98}, {"member": "Si*, 6 in the cell, or 5.4 a nm²", "note": "Its own record lists doubts.", "r²SCAN+rVV10": 1.01, "RPBE": 0.84}]}]}